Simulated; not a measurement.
{"formula": "Cr2NiPd9", "space_group": "P4/mmm", "property": "altermagnetism and spin splitting", "method": {"name": "r²SCAN", "program": "dft", "known_error": "Its classing of a given order agreed with a second analysis for all 137 antiferromagnets in our tests, so it is as sure as the calculated order and structure."}, "notes": ["The remaining notes are on the crystal's structure and ground state.", "r²SCAN puts the magnetic metals Cr, Fe and Co too low in energy beside many of their compounds, so one that has been made can seem unstable, most of all where that element is among its competing phases.", "r²SCAN can give a metal moments that are too large, or that the real one lacks, and can choose the wrong order."], "values": {"is_altermagnet": false, "largest_spin_moment_within_a_sphere_μB": 3.38}, "structure": {"cell": {"a": 3.871, "c": 11.603}, "sites": [["Cr", "2g", 0, 0, 0.3305], ["Ni", "1a", 0, 0, 0], ["Pd", "1c", 0.5, 0.5, 0], ["Pd", "2e", 0, 0.5, 0.5], ["Pd", "2h", 0.5, 0.5, 0.3314], ["Pd", "4i", 0, 0.5, 0.1629]], "relaxed_in": "r²SCAN", "starting_structure": "a calculated one from the Alexandria database"}, "ground_state": {"method": "r²SCAN", "program": "dft", "energy_above_hull_meV_per_atom": 21, "magnetic_order": "antiferromagnetic"}, "notes_on_the_results": {"notes": ["In the calculated order, spins are parallel out to 3.83 Å, and opposed in all of the Cr–Cr pairs at 3.87 Å and in all of the Ni–Ni pairs at 3.87 Å. The real crystal's pattern can be another.", "It isn't an altermagnet, since a translation takes one spin's atoms to the other's, which makes the two spins' bands the same at every k-point. None of the orders that were searched is one."]}}